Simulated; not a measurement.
{"formula": "Ca4Pt2N", "space_group": "I4/mmm", "property": "relaxed structure and formation energy", "method": {"name": "r²SCAN", "program": "our DFT code", "known_error": "On alloys and other crystals with few anions or none in our tests, it missed measured formation enthalpies by 0.05 eV per atom and volumes by 1.5% on average. Its competing phases and elements may have used any of our builds. Put on one zero, their energies agreed within 0.13 meV per atom in nine of ten, but about one magnetic run in fifty ended in another state."}, "notes": ["A learned potential took the relaxation's first steps, and DFT finished it. No distortion of lower symmetry was looked for, except any that an order of spins or orbitals brings, so the crystal may be unstable against one.", "The values with spin–orbit coupling rest on a further run, with no atom moved. All the others leave it out. In our tests on six compounds, our DFT code and VASP differed by 0.01 eV per atom on average in the coupling's effect on the formation energy.", "The hull is built from a list of measured and predicted phases of these elements, in the same method. Most of those were relaxed by a learned potential and then loosely by DFT, which in a few left the potential's cell as it was.", "In our tests the cohesive energies of 22 transition metals missed by 0.4 eV per atom on average, and a compound carries its elements' errors in proportion.", "The states at the Fermi level are averaged over about 0.1 eV.", "A label such as Ca1 counts that element's sites, in the structure's order.", "The formation energy is relative to fcc Ca, fcc Pt and N₂ molecules.", "Our list of phases has no other structure of this formula, so none was compared."], "values": {"formation_energy_eV_per_atom": -0.834, "energy_above_hull_meV_per_atom": 109, "cohesive_energy_eV_per_atom": 4.33, "band_gap_eV": 0.0, "states_at_fermi_level_per_eV_per_atom": 0.46, "unenhanced_sommerfeld_coefficient_mJ_per_K2_per_mol_of_atoms": 1.07, "density_g_per_cm3": 5.9, "volume_Å3_per_atom": 22.71, "magnetic_order": "none", "formation_energy_with_spin_orbit_eV_per_atom": -0.784, "band_gap_with_spin_orbit_eV": 0.0, "states_at_fermi_level_with_spin_orbit_per_eV_per_atom": 0.47, "dimensions_of_bonding": 3, "is_polar": false, "nearest_neighbours_Å": {"Ca–N": 2.33, "Ca–Pt": 2.87}, "neighbours": {"Ca1": "2 N at 2.33 Å (180° apart) and 4 Pt at 3.07 Å", "Ca2": "1 N at 2.44 Å and 5 Pt (1 at 2.87 and 4 at 3.33 Å)", "Pt": "9 Ca (1 at 2.87, 4 at 3.07 and 4 at 3.33 Å)", "N": "6 Ca (4 at 2.33 and 2 at 2.44 Å) [NCa₆ octahedron]"}, "shortest_distances_of_other_pairs_Å": {"Ca–Ca": 3.3, "Pt–Pt": 3.99}, "lowest_mixture_of_other_formulas": [{"formula": "Ca5Pt4", "space_group": "Pnma", "share_of_atoms": 0.643, "formation_energy_eV_per_atom": -0.939, "structure_is_by_analogy": true}, {"formula": "Ca3N2", "space_group": "Ia-3", "share_of_atoms": 0.357, "formation_energy_eV_per_atom": -0.953, "structure_is_from": "the Materials Project"}], "energy_above_that_mixture_meV_per_atom": 109}, "structure": {"cell": {"a": 4.666, "c": 14.597}, "sites": [["Ca", "4c", 0, 0.5, 0], ["Ca", "4e", 0, 0, 0.167], ["Pt", "4e", 0, 0, 0.3635], ["N", "2a", 0, 0, 0]], "relaxed_in": "r²SCAN", "before_relaxation": {"source": "a calculated one from the Alexandria database", "space_group": "I4/mmm", "cell": {"a": 4.701, "c": 14.76}, "sites": [["Ca", "4c", 0, 0.5, 0], ["Ca", "4e", 0, 0, 0.1666], ["Pt", "4e", 0, 0, 0.3634], ["N", "2a", 0, 0, 0]]}}, "notes_on_the_results": {"notes": ["No moments survive from a start with parallel spins."]}, "run_times": {"relaxation_and_ground_state": ["The learned potential PET-MAD, first guess at the structure, which DFT may not use (7 atoms): 12 s on 4 vCPUs (Intel Xeon).", "Our DFT code, r²SCAN single point, 4 runs (7 atoms): from 6 s (75 k-points, spin-polarised) to 11 s (243 k-points, spin-polarised, light settings) on 4 vCPUs (AMD EPYC), summing to 32 s.", "Our DFT code, r²SCAN relaxation (7 atoms, 243 k-points, 5 steps): 13 s on 4 vCPUs (AMD EPYC).", "Our DFT code, r²SCAN relaxation (7 atoms, 576 k-points, 4 steps): 9 s on 16 vCPUs (AMD EPYC).", "Our DFT code, r²SCAN single point with band energies (7 atoms, 288 k-points, bands at 153 k-points): 13 s on 4 vCPUs (AMD EPYC).", "Our DFT code, r²SCAN single point with density of states (7 atoms, 147 k-points, 1,176-point k-mesh for the density of states): 14 s on 4 vCPUs (AMD EPYC).", "Our DFT code, r²SCAN+SOC single point with density of states (7 atoms, 147 k-points, 1,176-point k-mesh for the density of states): 14 s on 16 vCPUs (AMD EPYC).", "Together these used 12 vCPU-minutes."]}}